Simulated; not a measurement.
{"formula": "CsK2PuCl6", "space_group": "R3", "property": "magnetic ground state among collinear orders", "method": {"name": "r²SCAN+U (U = 1 eV on Pu)", "program": "dft", "known_error": "Our tests don't give its error for the magnetic order of a compound of Np or Pu, and it can choose the wrong order, or give one to a crystal that really has none."}, "notes": ["The moments are spins alone, and a site's is that within a sphere whose radius is about 0.4 of its atom's shortest bond.", "The values with spin–orbit coupling rest on a further run, with no atom moved and the spins started along c. All the others leave it out. A small change in an actinide's spin doesn't show that the coupling matters little.", "The moments on plutonium are the spins alone, without the orbital moment, which opposes the spin and is usually as large or larger. The real moments on plutonium, and their order, may be quite different, or they may vanish. With five 5f electrons plutonium's real moment is about 1 μB at most, and with six it is zero, so a larger spin here doesn't mean a larger real moment.", "With spin–orbit coupling a gap in r²SCAN+U is usually too narrow, so it needn't be nearer the real one than the gap without."], "caution": "Some of these results are doubtful; see the notes after them.", "structure": {"cell": {"a": 7.852, "c": 20.717}, "sites": [["Cs", "3a", 0, 0, 0], ["K", "3a", 0, 0, 0.2048], ["K", "3a", 0, 0, 0.7215], ["Pu", "3a", 0, 0, 0.5188], ["Cl", "9b", 0.0444, 0.3564, 0.117], ["Cl", "9b", 0.0857, 0.7023, 0.271]], "relaxed_in": "r²SCAN+U (U = 1 eV on Pu)", "starting_structure": "a calculated one from the Alexandria database"}, "values": {"magnetic_order": "ferromagnetic", "kind_of_order_is_decided_in_this_method": false, "net_moment_μB_per_formula_unit": 5.0, "magnetisation_T": 0.16, "site_moments_μB": {"Pu": 4.73}, "with_spin_orbit": {"sizes_of_spin_moments_μB": {"Pu": 4.56}, "net_spin_moment_μB_per_formula_unit": 4.85}, "without_it_on_the_same_k_points": {"sizes_of_spin_moments_μB": {"Pu": 4.73}, "net_spin_moment_μB_per_formula_unit": 5.0}}, "ground_state": {"method": "r²SCAN+U", "program": "dft", "energy_above_hull_meV_per_atom": 41}, "notes_on_the_results": {"notes": ["The magnetic order is undecided, since the lowest states are too close to rank with confidence. One of them has opposed spins and no net moment, and the values are for another. The spins lie 7.8 Å or more apart and hardly couple, so they would be paramagnetic at all but the lowest temperatures.", "This is the lowest state found from eight collinear starts. With the full k-points, and relaxed only where that promised a gain, the best other state, in which the share of Pu–Pu pairs that are opposed is half at 7.85 Å and none at 8.25 Å, lies within 0.1 meV per Pu of it.", "An order of the f orbitals strains the crystal by up to 0.3% and shifts atoms by up to 0.04 Å, which is averaged out in the structure that is given. Before that averaging, Pu has 6 Cl (4 at 2.74, 1 at 2.76 and 1 at 2.77 Å).", "The electrons with a U may settle in several states, and this is the lowest that a search found in this cell. The orbitals with a U have less symmetry than the starting structure, and the atoms were free to follow. A run that starts from free atoms' orbitals, with high parallel spins, ends instead in another insulating state. That lies 5 meV per atom above the lowest state that a search of the orbitals finds, with both on a starting guess that a learned potential had relaxed and DFT hadn't."]}}